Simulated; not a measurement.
{"formula": "MoNiRu", "space_group": "P2_1/m", "property": "optical response and colour of a metal", "method": {"name": "r²SCAN", "program": "dft", "known_error": "In our tests on 21 metals, its reflectance near 633 nm missed the measured one by 4 percentage points in the median, but by 19 to 28 in copper, TiN and AuAl₂, and in an earlier test by 38 in VN."}, "notes": ["The spectrum is that of independent particles, without local fields or spin–orbit coupling. The free electrons' damping isn't calculated, but taken as 0.1 eV. The transitions between bands are smeared by 0.1 eV, and their lifetimes, which would smooth peaks and dips, are left out.", "A reflectance is a flat surface's at normal incidence, and the colour is that of its mirror reflection in daylight. They and ε are means over polarisations. The film is free-standing and has that mean ε, and the sunlight is AM1.5G. The sphere is far smaller than the wavelength, and a value for a range is a mean over photon energy.", "The lowest plasmon is taken as the first energy at which ε₁ rises through zero with an ε₂ under 2, or under 5 if that zero is sharp. The strongest peak of energy loss can lie far higher. Over 8 eV ε₁ often grazes zero, so the plasmon can be many eV wide, and another zero could have counted. Its energy hasn't been tested against measurement."], "values": {"unscreened_plasma_energy_of_free_electrons_eV": 4.13, "least_unscreened_plasma_energy_over_polarisations_eV": 3.67, "polarisation_of_plasmon_and_onset": "in the direction in which the crystal conducts best", "lowest_plasmon_eV": 11.94, "interband_onset_eV": null, "reflectance_percent": {"450 nm": 66, "550 nm": 64, "633 nm": 64, "650 nm": 64}, "permittivity_at_633_nm": {"ε1": 1.8, "ε2": 42}, "interband_ε2": {"0.5 eV": 94, "0.75 eV": 81, "1 eV": 69, "1.25 eV": 56, "1.5 eV": 50, "2 eV": 42, "3 eV": 31, "5 eV": 11}, "colour_CIELAB": {"L*": 84, "a*": 1, "b*": -1, "C*": 2}, "sunlight_absorbed_by_an_opaque_piece_percent": 33, "daylight_through_a_10_nm_film_percent": 10, "width_of_hyperbolic_range_eV": 0.0, "absorption_of_a_small_sphere_in_water_um2_per_um3": {"400 to 700 nm": 7.0, "700 to 1350 nm": 2.6}, "mean_interband_ε2_from_800_to_2500_nm": 69}, "structure": {"cell": {"a": 4.604, "b": 4.241, "c": 4.634, "beta": 119.1}, "sites": [["Mo", "2e", 0.177, 0.25, 0.182], ["Ni", "2e", 0.4926, 0.25, 0.8471], ["Ru", "2e", 0.8189, 0.25, 0.4887]], "relaxed_in": "r²SCAN", "starting_structure": "a calculated one from the Alexandria database"}, "ground_state": {"method": "r²SCAN", "program": "dft", "energy_above_hull_meV_per_atom": 22, "magnetic_order": "none"}, "notes_on_the_results": {"notes": ["The free electrons' plasma energy is 4.13 eV (4.6 along b, 4.1 nearly perpendicular to the ab plane and 3.7 at 6° from a). The plasmon is given for light polarised in the direction in which the crystal conducts best. That polarisation's ε₁ first rises through zero at 0.55 eV, but with an ε₂ of 111 that is too damped to count as a plasmon. The lowest zero that is sharp, or has little loss, is the plasmon at 11.94 eV.", "For light polarised in the direction in which the crystal conducts best, the ε₂ of the transitions between bands is already over 1 at 0.3 eV, the lowest energy that is looked at, so no onset is given. A clear window, in which it stays under 1 just above the plasmon, is looked for only where the plasmon lies under 5 eV.", "At 633 nm, by axis, ε is −1.0 + 43i nearly perpendicular to the bc plane, −0.17 + 40i along b and 6.5 + 43i at 9° from c. Depending on the polarisation, the reflectance runs from 63 to 65%, a contrast of 2 points.", "The absorption of a small sphere of it in water has no strong, clear peak between 0.5 and 5 eV, but rises to 39 μm² per μm³ by 5 eV. The sphere's plasmon needs ε₁ near −3.5 and a small ε₂.", "From 0.86 eV to 2.49 eV, ε₁ is negative for one polarisation and positive for another, and that is the widest of several such stretches. But to count as hyperbolic it has to be larger in size than ε₂ in both, and no such range is 0.05 eV wide. Within that stretch it comes nearest at 1.04 eV, where ε is −12 + 78i along b and 13 + 58i nearly perpendicular to the ab plane."]}, "run_times": {"this_property": ["r²SCAN single point with independent-particle optics (6 atoms, 720 k-points, 360-point k-mesh for the optics, 106 bands, k·p interpolation between the k-points): 2.3 min on 4 vCPUs (AMD EPYC)."]}}